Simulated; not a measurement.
{"formula": "CaCuAs2O7", "space_group": "P2_1/c", "property": "magnetic ordering temperature, exchange couplings and magnons", "method": {"name": "r²SCAN+U (U = 3 eV on Cu) fit to collinear orders' energies, with a classical Monte Carlo", "program": "The DFT code and UppASD 6.0.2", "known_error": "Our tests had too few crystals with such spins to give its error."}, "notes": ["The couplings are from the energies of collinear orders, with the relaxed crystal held. 14 runs were made, in cells of up to 88 atoms. The k-meshes have 12 to 20 points.", "The magnons are from linear spin-wave theory without anisotropy.", "Without a U, this fit gave KCuF₃ five times its measured temperature, so with spins on Cu its temperatures may be far too high.", "The Curie–Weiss temperature is much rougher than an ordering temperature, and can have the wrong sign where couplings compete.", "A coupling's neighbours are the number of such pairs that an atom of its first site has, on average.", "With the same couplings, quantum spins S would have mean-field and Curie–Weiss temperatures (S + 1)/S times as large as these classical ones.", "With a U the couplings and magnons may still be too strong. Classical spins order too low, which can hide that in the temperature.", "The remaining notes are on the crystal's structure and ground state.", "In our tests on ten oxides and oxychlorides of divalent Cu, the gap in r²SCAN with a U missed measured ones by 0.4 eV on average, and was from 1.0 too narrow to 0.4 too wide.", "r²SCAN+U can choose the wrong magnetic order, or give one to a crystal that really has none."], "values": {"neel_temperature_K": null, "mean_field_temperature_K": 34, "curie_weiss_temperature_K": -33, "model_keeps_the_order": true, "magnon_bandwidth_meV": 18, "fastest_magnon_speed_km_per_s": 12, "slowest_magnon_speed_km_per_s": 1.1, "mean_spins_with_what_they_induce_μB": {"Cu": 1.0}, "chief_couplings": [{"pair": "Cu–Cu", "distance_Å": 4.49, "neighbours": 1, "spins": "opposed", "J_meV": -0.02}, {"pair": "Cu–Cu", "distance_Å": 5.38, "neighbours": 1, "spins": "opposed", "J_meV": -2.52}, {"pair": "Cu–Cu", "distance_Å": 5.83, "neighbours": 2, "spins": "parallel", "J_meV": 0.07}, {"pair": "Cu–Cu", "distance_Å": 6.49, "neighbours": 2, "spins": "opposed", "J_meV": -3.03}]}, "structure": {"cell": {"a": 7.234, "b": 8.932, "c": 9.275, "beta": 109.55}, "sites": [["Ca", "4e", 0.2495, 0.0658, 0.4432], ["Cu", "4e", 0.2135, 0.0522, 0.8171], ["As", "4e", 0.0211, 0.6992, 0.4545], ["As", "4e", 0.4189, 0.7385, 0.7342], ["O", "4e", 0.0025, 0.5886, 0.3044], ["O", "4e", 0.01, 0.6195, 0.9138], ["O", "4e", 0.153, 0.1786, 0.9651], ["O", "4e", 0.2486, 0.6407, 0.5809], ["O", "4e", 0.3477, 0.5816, 0.2159], ["O", "4e", 0.3681, 0.2295, 0.8005], ["O", "4e", 0.4256, 0.6432, 0.8902]], "relaxed_in": "r²SCAN+U (U = 3 eV on Cu)", "starting_structure": "a measured one from the Crystallography Open Database"}, "ground_state": {"method": "r²SCAN+U", "program": "dft", "energy_above_hull_meV_per_atom": 8, "magnetic_order": "antiferromagnetic"}, "notes_on_the_results": {"notes": ["They are fitted to E = −Σ J e·e over pairs of unit vectors, so a positive J favours parallel spins. There are 7 couplings, out to 7.1 Å, which take in those of longer bonds. Of the couplings, 3 are too small to tell from none, and taken as none. The fit misses the energies by 0.01 meV per spin, where those energies span 8.7 meV per spin.", "All of one atom's couplings add up to: Cu +8.73 meV. In such a sum each counts as positive where it favours this order. In the model, parallel spins lie 8.6 meV per spin above this order, with the structure held.", "In the model this order is stable against every small turn, so no spiral, canting or other order lies lower.", "In a classical Monte Carlo (UppASD) it orders at 16 K, against 34 K in mean field. In one direction the order has next to no stiffness, so the Monte Carlo's figure depends much on the shape of the sample that was simulated, and isn't given as a value."]}, "run_times": {"this_property": ["r²SCAN+U single point, 14 runs (spin-polarised): from 24 s (44 atoms, 20 k-points) to 66 s (88 atoms, 12 k-points) on 16 vCPUs (AMD EPYC), summing to 11 min.", "UppASD, classical Heisenberg Monte Carlo temperature scan with the model's ground state and spin waves (4 spins and 12 couplings per cell, supercells of some thousands of spins): 25 s on 16 vCPUs (Intel Xeon).", "Together these used 3.1 vCPU-hours."]}}